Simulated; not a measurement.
{"formula": "GdNi", "space_group": "Cmcm", "property": "relaxed structure and ground state", "method": {"name": "vdW-DF-cx", "program": "VASP 6.6.1", "in_general": "The crystal is relaxed with density functional theory in VASP, a plane-wave PAW code, using vdW-DF-cx, a nonlocal van der Waals functional, with spin. DFT starts from a learned potential's guess (PET-MAD or PET-OMat) where that lies near the starting structure, and from the starting structure too where the guess goes far. A few collinear magnetic orders are tried wherever a moment survives, and the relaxation keeps the starting symmetry unless such an order lowers it. All this is at 0 K, for perfectly ordered crystals, without zero-point energy, spin–orbit coupling or a Hubbard U. VASP gives the energies, forces and stresses, and our own optimiser moves the atoms and the cell, with the stress corrected for the finite cutoff."}, "structure": {"cell": {"a": 3.685, "b": 10.165, "c": 4.19}, "sites": [["Gd", "4c", 0, 0.1388, 0.25], ["Ni", "4c", 0, 0.4259, 0.25]], "relaxed_in": "vdW-DF-cx", "starting_structure": "a measured one from the Crystallography Open Database", "before_relaxation": {"space_group": "Cmcm", "cell": {"a": 3.778, "b": 10.365, "c": 4.221}, "sites": [["Gd", "4c", 0, 0.14, 0.25], ["Ni", "4c", 0, 0.428, 0.25]]}}, "values": {"volume_Å3_per_atom": 19.62, "density_g_per_cm3": 9.14, "formation_energy_eV_per_atom": -0.416, "band_gap_eV": 0.0, "magnetic_order": "antiferromagnetic", "net_spin_moment_μB_per_formula_unit": 0.0, "largest_atomic_spin_moment_μB": 6.97}, "measured": ["Measured at an unlisted temperature: a = 3.778 Å, b = 10.365 Å and c = 4.221 Å (Blanco et al., Journal of Physics: Condensed Matter 4, 8233, 1992; COD 1539780). The relaxed volume is 5.0% smaller. In the measured cell, the relaxed fractional coordinates put every atom within 0.03 Å of its measured place."], "notes_on_the_results": {"notes": ["Relaxed GdNi: space group Cmcm, 4 atoms in the primitive cell, 19.62 Å³ per atom, 9.14 g/cm³", "Neighbours: Gd has 7 Ni (2 at 2.84, 4 at 2.87 and 1 at 2.92 Å) and 8 Gd (2 at 3.51, 4 at 3.59 and 2 at 3.69 Å). Ni has 2 Ni at 2.58 Å (109° apart) and 7 Gd (2 at 2.84, 4 at 2.87 and 1 at 2.92 Å).", "Formation energy: −0.416 eV per atom, from hcp Gd (space group P6_3/mmc, antiferromagnetic in vdW-DF-cx, unlike the real metal) and ferromagnetic fcc Ni (space group Fm-3m).", "Magnetism: undecided, since the lowest states are too close to rank with confidence. One has a net moment of 7.2 μB per formula unit, and the results here are for another, which is antiferromagnetic, with no net moment. Spins are opposed in all of the Gd–Gd pairs at 3.51 Å and in half at 3.59 Å. The spins form (110) layers 1.0 to 2.5 Å apart, two up and two down. The moments within atomic spheres, whose radii are about 0.4 of each atom's shortest bond and so grow with it, are Gd ±6.97 μB.", "This is the lowest state found from nine collinear starts. On the structure relaxed from parallel spins, rougher runs with fewer k-points give the states these energies in meV per Gd, by the share of Gd–Gd pairs that are opposed: this order (all at 3.51 Å, half at 3.59 Å and all at 3.69 Å), −4.4; half at 3.51 Å, half at 3.59 Å and all at 3.69 Å, −2.0; parallel, 0; none at 3.51 Å, all at 3.59 Å and none at 3.69 Å, +0.3. With each relaxed and with the full k-points, this state lies 3.5 meV per Gd below parallel spins. The list leaves out further states, from +0.4 up.", "Band gap (vdW-DF-cx): none, so it is a metal. The density of states at the Fermi level, averaged over about 0.1 eV, is 0.74 per eV per atom."]}, "run_times": {"this_calculation": ["VASP, vdW-DF-cx single point, 13 runs (spin-polarised): from 73 s (4 atoms, 75 k-points, light settings) to 33 min (8 atoms, 720 k-points) on 16 vCPUs, summing to 94 min.", "The learned potential PET-OMat, finite-difference Hessian to precondition DFT's relaxation, 3 runs: from 7 s (4 atoms) to 8 s (8 atoms) on 4 vCPUs (Intel Xeon), summing to 23 s.", "VASP, vdW-DF-cx relaxation, 3 runs (spin-polarised): from 13 min (4 atoms, 240 k-points, 5 steps) to 85 min (8 atoms, 720 k-points, 3 steps) on 16 vCPUs, summing to 2.0 h.", "VASP, vdW-DF-cx single point with band energies (8 atoms, 720 k-points, bands at 224 k-points, spin-polarised): 57 min on 16 vCPUs (AMD EPYC).", "Together these used 72 vCPU-hours."]}}